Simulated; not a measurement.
{"material": "amorphous La₀.₇Ta₀.₃O₁.₅₄N₀.₁₇ on GaN", "family": "amorphous insulators on GaN and silicon carbide", "design": {"channel": "GaN", "host": "La", "guest": "Ta", "share": 0.3, "nitrogen": 0.1}, "what": "one periodic stack of amorphous La₀.₇Ta₀.₃O₁.₅₄N₀.₁₇ and GaN(0001), with two interfaces", "formula": "Ga120La26Ta11H18N127O65", "method": "Quenched from the melt with the learned potential PET-MAD, and partly relaxed in r²SCAN with the channel's inner planes held. The barriers use this stack's line-up, HSE06 edges for the channel, and dielectric-dependent PBE0 edges for the vibrating glass. The channel is two mirrored halves, whose backs are capped with hydrogen and face each other across a gap.", "check_against_measurements": {"summary": "Barriers for holes were compared with 18 photoemission values from three groups, mostly of simple oxides on GaN. A change of insulator within one group's values was 0.63 eV off, against 1.03 eV for predicting no change, but among the metal oxides alone it was hardly better than predicting no change. Barriers for electrons failed the same check (1.6 eV off, no better than no change), and oxynitrides, the interface's own dipole and the other properties are unchecked.", "properties": {"barrier for holes": {"bar": "missed, with an error in a change of 0.63 eV, where 0.5 was allowed and predicting no change gives 1.03", "least_change_taken_as_resolved": "0.65 eV"}}, "failed": {"barrier for electrons": "an error in a change of 1.63 eV, against a bar of 0.50 and 1.60 for predicting no change"}}, "known_limit": "Against 12 measured cases on GaN and SiC, ten of this method's conduction edges were within about 0.8 eV, as often high as low. MgO's was about 3 eV too low, and that of an oxide of Al and Ti 1.5 eV too high. So a change in the barrier for electrons between insulators was no better than predicting none.", "caveats": ["By our own rule, a cell is partly crystallised if its cations' strongest Bragg peak is over half a perfect crystal's. Glassy ones have 0.15 to 0.4 of it, and some lie between.", "The hybrid's gaps of these glasses can miss those of real films by about 2 eV either way. Silica's is 9.9 eV against a measured 8.9 (Afanas'ev and Stesmans, 2000), and MgO's barriers on GaN are 2.3 eV for holes and 0.1 for electrons, against a measured 1.2 and 2.8 (Supardan and colleagues, 2019)."], "against_photoemission": "This very pair wasn't compared. In the check's La₂O₃ on GaN, the barrier for holes is 0.97 eV below one group's measured value. Nitrogen moves the valence edge, and this design may miss by another amount.", "quench_ps": 13.8, "partly_crystallised": false, "strongest_bragg_peak_of_the_cations": 0.324, "barriers_ev": {"electrons": 1.618, "holes": 0.285}, "r2scan_gap_at_one_k_point_ev": 1.9, "largest_force_left_ev_angstrom": 0.197, "structure_from_learned_potential": {"lattice_angstrom": [[9.567, 5.524, 0.0], [-9.567, 5.524, 0.0], [0.0, 0.0, 47.039]], "sites_fractional": [["Ga", 0.9965, 0.4962, 0.5884], ["Ga", 0.1399, 0.8155, 0.5948], ["Ga", 0.0012, 0.0086, 0.5973], ["Ga", 0.169, 0.3306, 0.5966], ["Ga", 0.3234, 0.6642, 0.597], ["Ga", 0.3316, 0.1529, 0.5997], ["Ga", 0.4964, 0.5004, 0.5992], ["Ga", 0.6695, 0.8325, 0.6006], ["Ga", 0.5012, 0.9925, 0.5944], ["Ga", 0.671, 0.3213, 0.5948], ["Ga", 0.8443, 0.6726, 0.5953], ["Ga", 0.8239, 0.1778, 0.5946], ["N", 0.159, 0.664, 0.5802], ["N", 0.3233, 0.9825, 0.5845], ["N", 0.173, 0.1671, 0.5832], ["N", 0.3312, 0.5003, 0.5834], ["N", 0.4991, 0.8229, 0.5837], ["N", 0.501, 0.3291, 0.587], ["N", 0.6694, 0.6638, 0.585], ["N", 0.8306, 0.0078, 0.5854], ["N", 0.6554, 0.1571, 0.5785], ["N", 0.8285, 0.4974, 0.5819], ["N", 0.9952, 0.8438, 0.5802], ["N", 0.0014, 0.3311, 0.5822], ["Ga", 0.1681, 0.6683, 0.5393], ["Ga", 0.3322, 0.9983, 0.5419], ["Ga", 0.1677, 0.1661, 0.5418], ["Ga", 0.3333, 0.5002, 0.5417], ["Ga", 0.5007, 0.8315, 0.5419], ["Ga", 0.4992, 0.3328, 0.5426], ["Ga", 0.6664, 0.6665, 0.5424], ["Ga", 0.8324, 0.9999, 0.5424], ["Ga", 0.6654, 0.1654, 0.5387], ["Ga", 0.8311, 0.5001, 0.5398], ["Ga", 0.9998, 0.8353, 0.5398], ["Ga", 0.0009, 0.3313, 0.54], ["N", 0.0, 0.5, 0.5277], ["N", 0.1667, 0.8333, 0.5277], ["N", 0.0, 0.0, 0.5277], ["N", 0.1667, 0.3333, 0.5277], ["N", 0.3333, 0.6667, 0.5277], ["N", 0.3333, 0.1667, 0.5277], ["N", 0.5, 0.5, 0.5277], ["N", 0.6667, 0.8333, 0.5277], ["N", 0.5, 0.0, 0.5277], ["N", 0.6667, 0.3333, 0.5277], ["N", 0.8333, 0.6667, 0.5277], ["N", 0.8333, 0.1667, 0.5277], ["Ga", 0.0, 0.5, 0.486], ["Ga", 0.1667, 0.8333, 0.486], ["Ga", 0.0, 0.0, 0.486], ["Ga", 0.1667, 0.3333, 0.486], ["Ga", 0.3333, 0.6667, 0.486], ["Ga", 0.3333, 0.1667, 0.486], ["Ga", 0.5, 0.5, 0.486], ["Ga", 0.6667, 0.8333, 0.486], ["Ga", 0.5, 0.0, 0.486], ["Ga", 0.6667, 0.3333, 0.486], ["Ga", 0.8333, 0.6667, 0.486], ["Ga", 0.8333, 0.1667, 0.486], ["N", 0.1667, 0.6667, 0.4724], ["N", 0.3333, 1.0, 0.4724], ["N", 0.1667, 0.1667, 0.4724], ["N", 0.3333, 0.5, 0.4724], ["N", 0.5, 0.8333, 0.4724], ["N", 0.5, 0.3333, 0.4724], ["N", 0.6667, 0.6667, 0.4724], ["N", 0.8333, 1.0, 0.4724], ["N", 0.6667, 0.1667, 0.4724], ["N", 0.8333, 0.5, 0.4724], ["N", 0.0, 0.8333, 0.4724], ["N", 1.0, 0.3333, 0.4724], ["Ga", 0.1667, 0.6667, 0.4308], ["Ga", 0.3333, 1.0, 0.4308], ["Ga", 0.1667, 0.1667, 0.4308], ["Ga", 0.3333, 0.5, 0.4308], ["Ga", 0.5, 0.8333, 0.4308], ["Ga", 0.5, 0.3333, 0.4308], ["Ga", 0.6667, 0.6667, 0.4308], ["Ga", 0.8333, 1.0, 0.4308], ["Ga", 0.6667, 0.1667, 0.4308], ["Ga", 0.8333, 0.5, 0.4308], ["Ga", 0.0, 0.8333, 0.4308], ["Ga", 1.0, 0.3333, 0.4308], ["N", 0.0, 0.5, 0.4172], ["N", 0.1667, 0.8333, 0.4172], ["N", 0.0, 0.0, 0.4172], ["N", 0.1667, 0.3333, 0.4172], ["N", 0.3333, 0.6667, 0.4172], ["N", 0.3333, 0.1667, 0.4172], ["N", 0.5, 0.5, 0.4172], ["N", 0.6667, 0.8333, 0.4172], ["N", 0.5, 0.0, 0.4172], ["N", 0.6667, 0.3333, 0.4172], ["N", 0.8333, 0.6667, 0.4172], ["N", 0.8333, 0.1667, 0.4172], ["Ga", 0.0, 0.5, 0.3756], ["Ga", 0.1667, 0.8333, 0.3756], ["Ga", 0.0, 0.0, 0.3756], ["Ga", 0.1667, 0.3333, 0.3756], ["Ga", 0.3333, 0.6667, 0.3756], ["Ga", 0.3333, 0.1667, 0.3756], ["Ga", 0.5, 0.5, 0.3756], ["Ga", 0.6667, 0.8333, 0.3756], ["Ga", 0.5, 0.0, 0.3756], ["Ga", 0.6667, 0.3333, 0.3756], ["Ga", 0.8333, 0.6667, 0.3756], ["Ga", 0.8333, 0.1667, 0.3756], ["N", 0.1667, 0.6667, 0.362], ["N", 0.3333, 1.0, 0.362], ["N", 0.1667, 0.1667, 0.362], ["N", 0.3333, 0.5, 0.362], ["N", 0.5, 0.8333, 0.362], ["N", 0.5, 0.3333, 0.362], ["N", 0.6667, 0.6667, 0.362], ["N", 0.8333, 1.0, 0.362], ["N", 0.6667, 0.1667, 0.362], ["N", 0.8333, 0.5, 0.362], ["N", 0.0, 0.8333, 0.362], ["N", 1.0, 0.3333, 0.362], ["H", 0.3333, 1.0, 0.3403], ["H", 0.1667, 0.1667, 0.3403], ["H", 0.3333, 0.5, 0.3403], ["H", 0.5, 0.8333, 0.3403], ["H", 0.6667, 0.6667, 0.3403], ["H", 0.6667, 0.1667, 0.3403], ["H", 0.8333, 0.5, 0.3403], ["H", 0.0, 0.8333, 0.3403], ["H", 1.0, 0.3333, 0.3403], ["Ga", 0.0031, 0.5109, 0.0013], ["Ga", 0.1762, 0.8393, 0.0025], ["Ga", 0.0078, 0.0036, 0.9988], ["Ga", 0.1632, 0.3342, 0.9983], ["Ga", 0.3312, 0.6636, 0.9994], ["Ga", 0.3392, 0.1733, 0.9988], ["Ga", 0.4965, 0.4949, 0.0016], ["Ga", 0.6628, 0.8311, 0.0008], ["Ga", 0.4991, 0.9986, 0.9977], ["Ga", 0.6747, 0.3372, 0.9989], ["Ga", 0.8361, 0.6712, 0.9987], ["Ga", 0.8336, 0.1655, 0.0086], ["N", 0.1728, 0.6706, 0.0149], ["N", 0.3414, 0.0089, 0.0142], ["N", 0.1706, 0.1713, 0.013], ["N", 0.3298, 0.4968, 0.0138], ["N", 0.4985, 0.8336, 0.013], ["N", 0.5067, 0.3346, 0.0135], ["N", 0.6656, 0.6663, 0.0132], ["N", 0.8341, 0.9968, 0.0129], ["N", 0.6652, 0.1645, 0.0133], ["N", 0.8339, 0.5053, 0.0141], ["N", 0.0047, 0.837, 0.0135], ["N", 0.9981, 0.3367, 0.0141], ["Ga", 0.1681, 0.6674, 0.0558], ["Ga", 0.3349, 0.0019, 0.0552], ["Ga", 0.1679, 0.1676, 0.0545], ["Ga", 0.3326, 0.4996, 0.0551], ["Ga", 0.499, 0.8334, 0.0548], ["Ga", 0.5006, 0.3329, 0.055], ["Ga", 0.6669, 0.666, 0.055], ["Ga", 0.8338, 0.9973, 0.056], ["Ga", 0.6636, 0.1663, 0.0557], ["Ga", 0.833, 0.5009, 0.0551], ["Ga", 0.0004, 0.8334, 0.055], ["Ga", 0.0025, 0.3361, 0.0561], ["N", 0.0, 0.5, 0.0688], ["N", 0.1667, 0.8333, 0.0688], ["N", 0.0, 0.0, 0.0688], ["N", 0.1667, 0.3333, 0.0688], ["N", 0.3333, 0.6667, 0.0688], ["N", 0.3333, 0.1667, 0.0688], ["N", 0.5, 0.5, 0.0688], ["N", 0.6667, 0.8333, 0.0688], ["N", 0.5, 0.0, 0.0688], ["N", 0.6667, 0.3333, 0.0688], ["N", 0.8333, 0.6667, 0.0688], ["N", 0.8333, 0.1667, 0.0688], ["Ga", 0.0, 0.5, 0.1104], ["Ga", 0.1667, 0.8333, 0.1104], ["Ga", 0.0, 0.0, 0.1104], ["Ga", 0.1667, 0.3333, 0.1104], ["Ga", 0.3333, 0.6667, 0.1104], ["Ga", 0.3333, 0.1667, 0.1104], ["Ga", 0.5, 0.5, 0.1104], ["Ga", 0.6667, 0.8333, 0.1104], ["Ga", 0.5, 0.0, 0.1104], ["Ga", 0.6667, 0.3333, 0.1104], ["Ga", 0.8333, 0.6667, 0.1104], ["Ga", 0.8333, 0.1667, 0.1104], ["N", 0.1667, 0.6667, 0.124], ["N", 0.3333, 1.0, 0.124], ["N", 0.1667, 0.1667, 0.124], ["N", 0.3333, 0.5, 0.124], ["N", 0.5, 0.8333, 0.124], ["N", 0.5, 0.3333, 0.124], ["N", 0.6667, 0.6667, 0.124], ["N", 0.8333, 1.0, 0.124], ["N", 0.6667, 0.1667, 0.124], ["N", 0.8333, 0.5, 0.124], ["N", 0.0, 0.8333, 0.124], ["N", 1.0, 0.3333, 0.124], ["Ga", 0.1667, 0.6667, 0.1656], ["Ga", 0.3333, 1.0, 0.1656], ["Ga", 0.1667, 0.1667, 0.1656], ["Ga", 0.3333, 0.5, 0.1656], ["Ga", 0.5, 0.8333, 0.1656], ["Ga", 0.5, 0.3333, 0.1656], ["Ga", 0.6667, 0.6667, 0.1656], ["Ga", 0.8333, 1.0, 0.1656], ["Ga", 0.6667, 0.1667, 0.1656], ["Ga", 0.8333, 0.5, 0.1656], ["Ga", 0.0, 0.8333, 0.1656], ["Ga", 1.0, 0.3333, 0.1656], ["N", 0.0, 0.5, 0.1792], ["N", 0.1667, 0.8333, 0.1792], ["N", 0.0, 0.0, 0.1792], ["N", 0.1667, 0.3333, 0.1792], ["N", 0.3333, 0.6667, 0.1792], ["N", 0.3333, 0.1667, 0.1792], ["N", 0.5, 0.5, 0.1792], ["N", 0.6667, 0.8333, 0.1792], ["N", 0.5, 0.0, 0.1792], ["N", 0.6667, 0.3333, 0.1792], ["N", 0.8333, 0.6667, 0.1792], ["N", 0.8333, 0.1667, 0.1792], ["Ga", 0.0, 0.5, 0.2209], ["Ga", 0.1667, 0.8333, 0.2209], ["Ga", 0.0, 0.0, 0.2209], ["Ga", 0.1667, 0.3333, 0.2209], ["Ga", 0.3333, 0.6667, 0.2209], ["Ga", 0.3333, 0.1667, 0.2209], ["Ga", 0.5, 0.5, 0.2209], ["Ga", 0.6667, 0.8333, 0.2209], ["Ga", 0.5, 0.0, 0.2209], ["Ga", 0.6667, 0.3333, 0.2209], ["Ga", 0.8333, 0.6667, 0.2209], ["Ga", 0.8333, 0.1667, 0.2209], ["N", 0.1667, 0.6667, 0.2345], ["N", 0.3333, 1.0, 0.2345], ["N", 0.1667, 0.1667, 0.2345], ["N", 0.3333, 0.5, 0.2345], ["N", 0.5, 0.8333, 0.2345], ["N", 0.5, 0.3333, 0.2345], ["N", 0.6667, 0.6667, 0.2345], ["N", 0.8333, 1.0, 0.2345], ["N", 0.6667, 0.1667, 0.2345], ["N", 0.8333, 0.5, 0.2345], ["N", 0.0, 0.8333, 0.2345], ["N", 1.0, 0.3333, 0.2345], ["H", 0.3333, 1.0, 0.2561], ["H", 0.1667, 0.1667, 0.2561], ["H", 0.3333, 0.5, 0.2561], ["H", 0.5, 0.8333, 0.2561], ["H", 0.6667, 0.6667, 0.2561], ["H", 0.6667, 0.1667, 0.2561], ["H", 0.8333, 0.5, 0.2561], ["H", 0.0, 0.8333, 0.2561], ["H", 1.0, 0.3333, 0.2561], ["O", 0.7071, 0.5875, 0.6683], ["O", 0.6406, 0.8134, 0.9598], ["O", 0.1917, 0.6106, 0.7184], ["La", 0.9112, 0.824, 0.6658], ["O", 0.0775, 0.3188, 0.7701], ["O", 0.3318, 0.8157, 0.8229], ["O", 0.7905, 0.1338, 0.7163], ["O", 0.0095, 0.018, 0.9602], ["O", 0.0675, 0.3197, 0.8993], ["O", 0.5002, 0.9708, 0.694], ["Ta", 0.0255, 0.147, 0.7927], ["La", 0.9522, 0.3624, 0.7255], ["O", 0.1439, 0.3217, 0.7053], ["O", 0.966, 0.3824, 0.676], ["La", 0.5719, 0.959, 0.9112], ["O", 0.5563, 0.6543, 0.8191], ["La", 0.5407, 0.0953, 0.7336], ["La", 0.2139, 0.4938, 0.6677], ["O", 0.5511, 0.0132, 0.6322], ["O", 0.6392, 0.6176, 0.9186], ["O", 0.4623, 0.5194, 0.6377], ["N", 0.6914, 0.8138, 0.6402], ["La", 0.5806, 0.2564, 0.8551], ["O", 0.0164, 0.5386, 0.9635], ["Ta", 0.5765, 0.6661, 0.6645], ["La", 0.1185, 0.4854, 0.8146], ["N", 0.0548, 0.0745, 0.8778], ["O", 0.8379, 0.0336, 0.7857], ["O", 0.3417, 0.3476, 0.7998], ["La", 0.0339, 0.7213, 0.9348], ["O", 0.8115, 0.0895, 0.9233], ["O", 0.7135, 0.89, 0.885], ["La", 0.4567, 0.7182, 0.7246], ["O", 0.0013, 0.5333, 0.9072], ["O", 0.9132, 0.4879, 0.7895], ["Ta", 0.3366, 0.912, 0.8558], ["O", 0.1011, 0.0579, 0.8166], ["N", 0.1108, 0.0914, 0.7597], ["La", 0.6436, 0.6655, 0.8678], ["O", 0.1339, 0.8527, 0.8463], ["La", 0.5856, 0.3742, 0.9268], ["O", 0.6369, 0.4992, 0.7648], ["Ta", 0.5129, 0.511, 0.7942], ["O", 0.7597, 0.5212, 0.8658], ["Ta", 0.9983, 0.8946, 0.8624], ["Ta", 0.0924, 0.7109, 0.7161], ["La", 0.9128, 0.3289, 0.9391], ["O", 0.4153, 0.0022, 0.7756], ["O", 0.9155, 0.7735, 0.8933], ["Ta", 0.1495, 0.0081, 0.7285], ["O", 0.7065, 0.335, 0.9608], ["O", 0.2544, 0.6715, 0.6325], ["La", 0.8384, 0.8784, 0.9285], ["O", 0.8483, 0.7018, 0.9604], ["O", 0.684, 0.7768, 0.7026], ["La", 0.2559, 0.2633, 0.85], ["O", 0.147, 0.838, 0.6854], ["O", 0.4311, 0.7087, 0.6751], ["O", 0.4504, 0.5005, 0.7038], ["N", 0.018, 0.9963, 0.7015], ["O", 0.307, 0.8179, 0.8904], ["La", 0.8818, 0.1392, 0.8721], ["La", 0.3499, 0.8924, 0.6567], ["La", 0.8185, 0.9628, 0.7346], ["O", 0.7158, 0.3274, 0.7462], ["O", 0.6161, 0.423, 0.8147], ["O", 0.0678, 0.57, 0.8537], ["O", 0.3558, 0.0877, 0.8413], ["O", 0.7887, 0.2921, 0.6239], ["O", 0.8439, 0.8339, 0.8402], ["O", 0.4539, 0.6831, 0.9067], ["La", 0.1986, 0.1754, 0.6654], ["O", 0.6696, 0.2953, 0.6849], ["La", 0.2061, 0.9401, 0.7961], ["O", 0.2685, 0.4841, 0.8484], ["La", 0.2802, 0.3456, 0.7411], ["N", 0.3567, 0.1858, 0.9579], ["O", 0.1193, 0.3212, 0.9606], ["La", 0.159, 0.1907, 0.9289], ["N", 0.1189, 0.8336, 0.7473], ["Ta", 0.7237, 0.3861, 0.7853], ["O", 0.1581, 0.3177, 0.6355], ["O", 0.592, 0.9135, 0.7528], ["La", 0.2219, 0.5589, 0.8896], ["La", 0.6472, 0.4685, 0.7134], ["O", 0.6608, 0.2072, 0.7998], ["O", 0.7553, 0.3147, 0.8988], ["La", 0.5715, 0.9576, 0.8009], ["Ta", 0.504, 0.643, 0.9425], ["O", 0.4713, 0.1133, 0.9089], ["O", 0.0185, 0.009, 0.6363], ["N", 0.9079, 0.577, 0.7085], ["O", 0.8374, 0.3172, 0.8474], ["O", 0.4782, 0.4782, 0.9614], ["O", 0.3292, 0.1558, 0.7167], ["O", 0.0364, 0.2512, 0.8264], ["O", 0.2191, 0.859, 0.9642], ["O", 0.3244, 0.1095, 0.6378], ["La", 0.7189, 0.1276, 0.6675], ["Ta", 0.3424, 0.0279, 0.9402], ["O", 0.3506, 0.6453, 0.9607], ["O", 0.4966, 0.9972, 0.9581], ["O", 0.9751, 0.7011, 0.6263], ["O", 0.4551, 0.3518, 0.8795], ["Ta", 0.8887, 0.4675, 0.8727], ["La", 0.8505, 0.481, 0.6576], ["O", 0.5402, 0.0101, 0.8572], ["O", 0.1801, 0.9745, 0.9183], ["O", 0.4317, 0.5703, 0.7645]]}, "structure_after_r2scan": {"lattice_angstrom": [[9.567, 5.524, 0.0], [-9.567, 5.524, 0.0], [0.0, 0.0, 47.039]], "sites_fractional": [["Ga", 0.9976, 0.499, 0.5913], ["Ga", 0.1413, 0.817, 0.5937], ["Ga", 0.0003, 0.0068, 0.5977], ["Ga", 0.169, 0.3285, 0.5974], ["Ga", 0.3211, 0.6574, 0.5967], ["Ga", 0.3312, 0.1519, 0.5997], ["Ga", 0.4966, 0.4981, 0.5989], ["Ga", 0.6681, 0.8297, 0.6015], ["Ga", 0.5011, 0.9918, 0.5944], ["Ga", 0.6724, 0.3218, 0.5951], ["Ga", 0.8423, 0.6684, 0.5946], ["Ga", 0.8255, 0.1793, 0.595], ["N", 0.1598, 0.6643, 0.5801], ["N", 0.3244, 0.9832, 0.5839], ["N", 0.1718, 0.1649, 0.5832], ["N", 0.3311, 0.4962, 0.583], ["N", 0.4973, 0.8202, 0.584], ["N", 0.5011, 0.3274, 0.5866], ["N", 0.6686, 0.6624, 0.5845], ["N", 0.8298, 0.007, 0.5857], ["N", 0.6565, 0.1568, 0.5788], ["N", 0.8289, 0.4951, 0.5812], ["N", 0.9939, 0.8421, 0.5802], ["N", 0.0031, 0.3336, 0.5828], ["Ga", 0.1674, 0.6675, 0.5396], ["Ga", 0.3324, 0.9984, 0.5418], ["Ga", 0.1675, 0.166, 0.542], ["Ga", 0.333, 0.4995, 0.5418], ["Ga", 0.5003, 0.8309, 0.5422], ["Ga", 0.4995, 0.3326, 0.5429], ["Ga", 0.6663, 0.6663, 0.5425], ["Ga", 0.8323, 1.0, 0.5428], ["Ga", 0.6655, 0.1655, 0.5391], ["Ga", 0.8319, 0.4997, 0.5399], ["Ga", 0.9995, 0.8353, 0.5399], ["Ga", 0.0013, 0.3325, 0.5408], ["N", 0.0, 0.5, 0.5277], ["N", 0.1667, 0.8333, 0.5277], ["N", 0.0, 0.0, 0.5277], ["N", 0.1667, 0.3333, 0.5277], ["N", 0.3333, 0.6667, 0.5277], ["N", 0.3333, 0.1667, 0.5277], ["N", 0.5, 0.5, 0.5277], ["N", 0.6667, 0.8333, 0.5277], ["N", 0.5, 0.0, 0.5277], ["N", 0.6667, 0.3333, 0.5277], ["N", 0.8333, 0.6667, 0.5277], ["N", 0.8333, 0.1667, 0.5277], ["Ga", 0.0, 0.5, 0.486], ["Ga", 0.1667, 0.8333, 0.486], ["Ga", 0.0, 0.0, 0.486], ["Ga", 0.1667, 0.3333, 0.486], ["Ga", 0.3333, 0.6667, 0.486], ["Ga", 0.3333, 0.1667, 0.486], ["Ga", 0.5, 0.5, 0.486], ["Ga", 0.6667, 0.8333, 0.486], ["Ga", 0.5, 0.0, 0.486], ["Ga", 0.6667, 0.3333, 0.486], ["Ga", 0.8333, 0.6667, 0.486], ["Ga", 0.8333, 0.1667, 0.486], ["N", 0.1667, 0.6667, 0.4724], ["N", 0.3333, 1.0, 0.4724], ["N", 0.1667, 0.1667, 0.4724], ["N", 0.3333, 0.5, 0.4724], ["N", 0.5, 0.8333, 0.4724], ["N", 0.5, 0.3333, 0.4724], ["N", 0.6667, 0.6667, 0.4724], ["N", 0.8333, 1.0, 0.4724], ["N", 0.6667, 0.1667, 0.4724], ["N", 0.8333, 0.5, 0.4724], ["N", 0.0, 0.8333, 0.4724], ["N", 1.0, 0.3333, 0.4724], ["Ga", 0.1667, 0.6667, 0.4308], ["Ga", 0.3333, 1.0, 0.4308], ["Ga", 0.1667, 0.1667, 0.4308], ["Ga", 0.3333, 0.5, 0.4308], ["Ga", 0.5, 0.8333, 0.4308], ["Ga", 0.5, 0.3333, 0.4308], ["Ga", 0.6667, 0.6667, 0.4308], ["Ga", 0.8333, 1.0, 0.4308], ["Ga", 0.6667, 0.1667, 0.4308], ["Ga", 0.8333, 0.5, 0.4308], ["Ga", 0.0, 0.8333, 0.4308], ["Ga", 1.0, 0.3333, 0.4308], ["N", 0.0, 0.5, 0.4172], ["N", 0.1667, 0.8333, 0.4172], ["N", 0.0, 0.0, 0.4172], ["N", 0.1667, 0.3333, 0.4172], ["N", 0.3333, 0.6667, 0.4172], ["N", 0.3333, 0.1667, 0.4172], ["N", 0.5, 0.5, 0.4172], ["N", 0.6667, 0.8333, 0.4172], ["N", 0.5, 0.0, 0.4172], ["N", 0.6667, 0.3333, 0.4172], ["N", 0.8333, 0.6667, 0.4172], ["N", 0.8333, 0.1667, 0.4172], ["Ga", 0.0, 0.5, 0.3756], ["Ga", 0.1667, 0.8333, 0.3756], ["Ga", 0.0, 0.0, 0.3756], ["Ga", 0.1667, 0.3333, 0.3756], ["Ga", 0.3333, 0.6667, 0.3756], ["Ga", 0.3333, 0.1667, 0.3756], ["Ga", 0.5, 0.5, 0.3756], ["Ga", 0.6667, 0.8333, 0.3756], ["Ga", 0.5, 0.0, 0.3756], ["Ga", 0.6667, 0.3333, 0.3756], ["Ga", 0.8333, 0.6667, 0.3756], ["Ga", 0.8333, 0.1667, 0.3756], ["N", 0.1667, 0.6667, 0.362], ["N", 0.3333, 1.0, 0.362], ["N", 0.1667, 0.1667, 0.362], ["N", 0.3333, 0.5, 0.362], ["N", 0.5, 0.8333, 0.362], ["N", 0.5, 0.3333, 0.362], ["N", 0.6667, 0.6667, 0.362], ["N", 0.8333, 1.0, 0.362], ["N", 0.6667, 0.1667, 0.362], ["N", 0.8333, 0.5, 0.362], ["N", 0.0, 0.8333, 0.362], ["N", 1.0, 0.3333, 0.362], ["H", 0.3333, 1.0, 0.3403], ["H", 0.1667, 0.1667, 0.3403], ["H", 0.3333, 0.5, 0.3403], ["H", 0.5, 0.8333, 0.3403], ["H", 0.6667, 0.6667, 0.3403], ["H", 0.6667, 0.1667, 0.3403], ["H", 0.8333, 0.5, 0.3403], ["H", 0.0, 0.8333, 0.3403], ["H", 1.0, 0.3333, 0.3403], ["Ga", 0.0044, 0.5122, 0.0009], ["Ga", 0.1776, 0.8416, 0.0026], ["Ga", 0.0085, 0.0057, 0.9986], ["Ga", 0.163, 0.336, 0.9985], ["Ga", 0.3338, 0.6671, 0.9996], ["Ga", 0.3403, 0.1752, 0.9992], ["Ga", 0.4971, 0.4971, 0.0017], ["Ga", 0.6648, 0.8342, 0.9996], ["Ga", 0.5004, 0.0007, 0.9987], ["Ga", 0.6779, 0.3385, 0.9991], ["Ga", 0.8395, 0.6735, 0.9983], ["Ga", 0.8352, 0.1686, 0.0074], ["N", 0.1743, 0.6727, 0.0149], ["N", 0.3424, 0.0109, 0.0148], ["N", 0.1713, 0.1733, 0.0132], ["N", 0.3306, 0.4987, 0.0139], ["N", 0.5017, 0.836, 0.0133], ["N", 0.5092, 0.3375, 0.0136], ["N", 0.6676, 0.6692, 0.0126], ["N", 0.835, 0.9994, 0.0128], ["N", 0.6668, 0.1661, 0.0139], ["N", 0.8365, 0.508, 0.0142], ["N", 0.0065, 0.8397, 0.0136], ["N", 0.999, 0.3392, 0.0144], ["Ga", 0.1682, 0.6676, 0.0556], ["Ga", 0.3349, 0.0021, 0.0554], ["Ga", 0.1679, 0.1677, 0.0544], ["Ga", 0.3325, 0.4997, 0.055], ["Ga", 0.4997, 0.8337, 0.0547], ["Ga", 0.5011, 0.3333, 0.0549], ["Ga", 0.6673, 0.6667, 0.0545], ["Ga", 0.8337, 0.9978, 0.0555], ["Ga", 0.6642, 0.1664, 0.0556], ["Ga", 0.8334, 0.5014, 0.0549], ["Ga", 0.0005, 0.8338, 0.0548], ["Ga", 0.002, 0.3361, 0.0559], ["N", 0.0, 0.5, 0.0688], ["N", 0.1667, 0.8333, 0.0688], ["N", 0.0, 0.0, 0.0688], ["N", 0.1667, 0.3333, 0.0688], ["N", 0.3333, 0.6667, 0.0688], ["N", 0.3333, 0.1667, 0.0688], ["N", 0.5, 0.5, 0.0688], ["N", 0.6667, 0.8333, 0.0688], ["N", 0.5, 0.0, 0.0688], ["N", 0.6667, 0.3333, 0.0688], ["N", 0.8333, 0.6667, 0.0688], ["N", 0.8333, 0.1667, 0.0688], ["Ga", 0.0, 0.5, 0.1104], ["Ga", 0.1667, 0.8333, 0.1104], ["Ga", 0.0, 0.0, 0.1104], ["Ga", 0.1667, 0.3333, 0.1104], ["Ga", 0.3333, 0.6667, 0.1104], ["Ga", 0.3333, 0.1667, 0.1104], ["Ga", 0.5, 0.5, 0.1104], ["Ga", 0.6667, 0.8333, 0.1104], ["Ga", 0.5, 0.0, 0.1104], ["Ga", 0.6667, 0.3333, 0.1104], ["Ga", 0.8333, 0.6667, 0.1104], ["Ga", 0.8333, 0.1667, 0.1104], ["N", 0.1667, 0.6667, 0.124], ["N", 0.3333, 1.0, 0.124], ["N", 0.1667, 0.1667, 0.124], ["N", 0.3333, 0.5, 0.124], ["N", 0.5, 0.8333, 0.124], ["N", 0.5, 0.3333, 0.124], ["N", 0.6667, 0.6667, 0.124], ["N", 0.8333, 1.0, 0.124], ["N", 0.6667, 0.1667, 0.124], ["N", 0.8333, 0.5, 0.124], ["N", 0.0, 0.8333, 0.124], ["N", 1.0, 0.3333, 0.124], ["Ga", 0.1667, 0.6667, 0.1656], ["Ga", 0.3333, 1.0, 0.1656], ["Ga", 0.1667, 0.1667, 0.1656], ["Ga", 0.3333, 0.5, 0.1656], ["Ga", 0.5, 0.8333, 0.1656], ["Ga", 0.5, 0.3333, 0.1656], ["Ga", 0.6667, 0.6667, 0.1656], ["Ga", 0.8333, 1.0, 0.1656], ["Ga", 0.6667, 0.1667, 0.1656], ["Ga", 0.8333, 0.5, 0.1656], ["Ga", 0.0, 0.8333, 0.1656], ["Ga", 1.0, 0.3333, 0.1656], ["N", 0.0, 0.5, 0.1792], ["N", 0.1667, 0.8333, 0.1792], ["N", 0.0, 0.0, 0.1792], ["N", 0.1667, 0.3333, 0.1792], ["N", 0.3333, 0.6667, 0.1792], ["N", 0.3333, 0.1667, 0.1792], ["N", 0.5, 0.5, 0.1792], ["N", 0.6667, 0.8333, 0.1792], ["N", 0.5, 0.0, 0.1792], ["N", 0.6667, 0.3333, 0.1792], ["N", 0.8333, 0.6667, 0.1792], ["N", 0.8333, 0.1667, 0.1792], ["Ga", 0.0, 0.5, 0.2209], ["Ga", 0.1667, 0.8333, 0.2209], ["Ga", 0.0, 0.0, 0.2209], ["Ga", 0.1667, 0.3333, 0.2209], ["Ga", 0.3333, 0.6667, 0.2209], ["Ga", 0.3333, 0.1667, 0.2209], ["Ga", 0.5, 0.5, 0.2209], ["Ga", 0.6667, 0.8333, 0.2209], ["Ga", 0.5, 0.0, 0.2209], ["Ga", 0.6667, 0.3333, 0.2209], ["Ga", 0.8333, 0.6667, 0.2209], ["Ga", 0.8333, 0.1667, 0.2209], ["N", 0.1667, 0.6667, 0.2345], ["N", 0.3333, 1.0, 0.2345], ["N", 0.1667, 0.1667, 0.2345], ["N", 0.3333, 0.5, 0.2345], ["N", 0.5, 0.8333, 0.2345], ["N", 0.5, 0.3333, 0.2345], ["N", 0.6667, 0.6667, 0.2345], ["N", 0.8333, 1.0, 0.2345], ["N", 0.6667, 0.1667, 0.2345], ["N", 0.8333, 0.5, 0.2345], ["N", 0.0, 0.8333, 0.2345], ["N", 1.0, 0.3333, 0.2345], ["H", 0.3333, 1.0, 0.2561], ["H", 0.1667, 0.1667, 0.2561], ["H", 0.3333, 0.5, 0.2561], ["H", 0.5, 0.8333, 0.2561], ["H", 0.6667, 0.6667, 0.2561], ["H", 0.6667, 0.1667, 0.2561], ["H", 0.8333, 0.5, 0.2561], ["H", 0.0, 0.8333, 0.2561], ["H", 1.0, 0.3333, 0.2561], ["O", 0.7058, 0.5796, 0.6693], ["O", 0.6493, 0.8202, 0.9584], ["O", 0.1824, 0.5822, 0.7194], ["La", 0.9094, 0.8128, 0.6645], ["O", 0.0536, 0.282, 0.7713], ["O", 0.3626, 0.8451, 0.8242], ["O", 0.7824, 0.1157, 0.7156], ["O", 0.0077, 0.0211, 0.9602], ["O", 0.0982, 0.33, 0.8979], ["O", 0.4906, 0.9567, 0.6926], ["Ta", 0.0129, 0.113, 0.7941], ["La", 0.9383, 0.3451, 0.7269], ["O", 0.1283, 0.2929, 0.706], ["O", 0.9594, 0.3679, 0.677], ["La", 0.5745, 0.9568, 0.9139], ["O", 0.55, 0.6236, 0.8204], ["La", 0.5249, 0.0749, 0.7335], ["La", 0.2105, 0.4766, 0.6701], ["O", 0.5488, 0.0079, 0.6319], ["O", 0.6509, 0.6237, 0.92], ["O", 0.4655, 0.5121, 0.6372], ["N", 0.6888, 0.8052, 0.6406], ["La", 0.6005, 0.2765, 0.8573], ["O", 0.0236, 0.5441, 0.9633], ["Ta", 0.5724, 0.6557, 0.6649], ["La", 0.054, 0.4325, 0.8153], ["N", 0.0526, 0.0641, 0.8808], ["O", 0.8281, 0.9946, 0.7854], ["O", 0.329, 0.3257, 0.798], ["La", 0.05, 0.7273, 0.9342], ["O", 0.8162, 0.1101, 0.9209], ["O", 0.7089, 0.8804, 0.8896], ["La", 0.4513, 0.7047, 0.7258], ["O", 0.0328, 0.5545, 0.904], ["O", 0.9114, 0.4948, 0.7844], ["Ta", 0.3587, 0.9345, 0.8579], ["O", 0.0995, 0.0368, 0.8197], ["N", 0.1029, 0.062, 0.762], ["La", 0.6474, 0.6582, 0.8681], ["O", 0.1561, 0.866, 0.848], ["La", 0.5894, 0.3798, 0.9295], ["O", 0.6369, 0.4903, 0.7643], ["Ta", 0.504, 0.4879, 0.7938], ["O", 0.7743, 0.5423, 0.8531], ["Ta", 0.0066, 0.9012, 0.86], ["Ta", 0.0917, 0.6897, 0.7158], ["La", 0.9285, 0.3476, 0.9352], ["O", 0.4406, 0.038, 0.7793], ["O", 0.9263, 0.7603, 0.8895], ["Ta", 0.1575, 0.9989, 0.73], ["O", 0.7176, 0.3358, 0.9616], ["O", 0.2427, 0.6407, 0.632], ["La", 0.8493, 0.8734, 0.927], ["O", 0.8602, 0.703, 0.9602], ["O", 0.6735, 0.7594, 0.7033], ["La", 0.2579, 0.2651, 0.8508], ["O", 0.1191, 0.7605, 0.6785], ["O", 0.4261, 0.6983, 0.6747], ["O", 0.4335, 0.4842, 0.7009], ["N", 0.0197, 0.9654, 0.7027], ["O", 0.3296, 0.8325, 0.8917], ["La", 0.8767, 0.1228, 0.872], ["La", 0.3466, 0.8638, 0.6561], ["La", 0.8173, 0.9495, 0.7344], ["O", 0.6984, 0.302, 0.7461], ["O", 0.5951, 0.3858, 0.8119], ["O", 0.0752, 0.5963, 0.8483], ["O", 0.3723, 0.1075, 0.8452], ["O", 0.7931, 0.2977, 0.624], ["O", 0.8411, 0.8593, 0.8423], ["O", 0.4464, 0.6627, 0.9062], ["La", 0.2022, 0.1662, 0.6665], ["O", 0.6687, 0.2913, 0.6849], ["La", 0.2233, 0.9376, 0.7974], ["O", 0.244, 0.4638, 0.842], ["La", 0.2633, 0.3293, 0.743], ["N", 0.359, 0.1893, 0.9589], ["O", 0.1141, 0.3222, 0.9613], ["La", 0.1633, 0.1981, 0.9293], ["N", 0.1721, 0.8407, 0.744], ["Ta", 0.7224, 0.3757, 0.7838], ["O", 0.161, 0.3084, 0.6359], ["O", 0.581, 0.9023, 0.7531], ["La", 0.2331, 0.5668, 0.8826], ["La", 0.6334, 0.4532, 0.714], ["O", 0.7139, 0.2208, 0.8025], ["O", 0.7648, 0.3868, 0.8995], ["La", 0.589, 0.9722, 0.8022], ["Ta", 0.5085, 0.6444, 0.9421], ["O", 0.4846, 0.1273, 0.9106], ["O", 0.0172, 0.0025, 0.6363], ["N", 0.9013, 0.5604, 0.7144], ["O", 0.8686, 0.3425, 0.8532], ["O", 0.4765, 0.4803, 0.9619], ["O", 0.3287, 0.1569, 0.7174], ["O", 0.0069, 0.2087, 0.8276], ["O", 0.2265, 0.8648, 0.9649], ["O", 0.3233, 0.1055, 0.6374], ["La", 0.7134, 0.1242, 0.6678], ["Ta", 0.3494, 0.0347, 0.9408], ["O", 0.3645, 0.6581, 0.9616], ["O", 0.5, 0.0021, 0.9596], ["O", 0.9687, 0.6881, 0.6249], ["O", 0.4708, 0.3779, 0.878], ["Ta", 0.9087, 0.5138, 0.8707], ["La", 0.8598, 0.4833, 0.6603], ["O", 0.5656, 0.031, 0.8594], ["O", 0.1869, 0.9776, 0.9192], ["O", 0.4299, 0.5516, 0.7629]]}, "definitions": "The barrier for holes is the channel's valence edge less the insulator's, and that for electrons is the insulator's conduction edge less the channel's. By our own rule, the glass's valence edge passes over one filled level for every 20 anions, which in oxides usually puts it 0.2 to 0.7 eV under the highest, and with nitrogen can put it further. Its conduction edge passes over up to as many empty levels that are spread over fewer than ten atoms.", "run_times": ["r²SCAN and HSE06 on the channel's crystal (4 atoms): 11 s on 16 vCPUs (Intel Xeon).", "melt, quench and vibrations of the glass with PET-MAD, 6 runs (92 atoms): 1,870 to 2,048 s each on 4 vCPUs (AMD EPYC).", "r²SCAN relaxation of the glass in the DFT code, 6 runs (92 atoms): 279 to 1,117 s each on 16 vCPUs (AMD EPYC, Intel Xeon).", "levels of the glass in the DFT code, once with HSE06 and twice with dielectric-dependent PBE0, 6 runs (92 atoms): 365 to 892 s each on 16 vCPUs (Intel Xeon).", "melt and quench of the insulator on the channel with PET-MAD, 10 runs (277 atoms): 1,135 to 2,462 s each on 16 vCPUs (AMD EPYC).", "r²SCAN relaxation of the stack in the DFT code, 10 runs (367 atoms): 418 to 1,374 s each on 16 vCPUs (AMD EPYC, Intel Xeon)."]}